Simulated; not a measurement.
{"formula": "TeS2", "space_group": "Pbcn", "property": "spin–orbit splittings at the band edges", "method": {"name": "r²SCAN with spin–orbit coupling", "program": "dft", "known_error": "In our tests on 11 semiconductors with no atom heavier than tellurium, r²SCAN's split-off energies were typically 5% under the measured ones (in Carrier and Wei, arXiv:cond-mat/0403409), while its gaps are usually too narrow, and its spin splittings have had only one test against measurement (Sakano et al., arXiv:1205.3005)."}, "notes": ["The bands, and so the gap, were made self-consistent with spin–orbit coupling, with no atom moved.", "The crystal has an inversion, which with time reversal keeps every level twofold, so no band's spins are split.", "The remaining notes are on the crystal's structure and ground state.", "The gap in r²SCAN+rVV10 is typically 20 to 30% too narrow, by our tests."], "caution": "The crystal's structure or ground state is in some doubt; see the notes after the results.", "structure": {"cell": {"a": 6.554, "b": 7.991, "c": 6.546}, "sites": [["Te", "4c", 0, 0.1032, 0.25], ["S", "8d", 0.237, 0.0727, 0.5762]], "relaxed_in": "r²SCAN+rVV10", "starting_structure": "a calculated one from the Open Quantum Materials Database"}, "values": {"r²SCAN_gap_without_the_coupling_eV": 1.56, "r²SCAN_gap_with_the_coupling_eV": 1.51, "valence_top_at": "Γ", "conduction_bottom_at": "Γ", "valence_spin_splitting_meV": 0, "valence_spin_splitting_coefficient_α_eV_Å": 0, "conduction_spin_splitting_meV": 0, "conduction_spin_splitting_coefficient_α_eV_Å": 0}, "ground_state": {"method": "r²SCAN+rVV10", "program": "dft", "energy_above_hull_meV_per_atom": 83, "magnetic_order": "none"}, "notes_on_the_results": {"notes": ["Without the coupling, neither edge is a threefold level that lies clear of the other bands, so no split-off energy is given.", "The remaining notes are on the crystal's structure and ground state.", "Another structure of this formula, one built by analogy with a form of TeSe₂, in space group C2, lies 30 meV per atom below the crystal."]}, "run_times": {"this_property": ["r²SCAN single point, 2 runs (12 atoms): 8 s (36 k-points) and 13 s (120 k-points) on 4 vCPUs (AMD EPYC).", "r²SCAN single point with band energies (12 atoms, 36 k-points, bands at 66 k-points): 8 s on 16 vCPUs (AMD EPYC).", "r²SCAN single point with band energies, 2 runs (12 atoms, 36 k-points): 12 s (bands at 15 k-points) and 14 s (bands at 19 k-points) on 4 vCPUs (AMD EPYC).", "r²SCAN+SOC single point with band energies (12 atoms, 36 k-points, with a search for the band edges over many further k-points): 10 s on 16 vCPUs (AMD EPYC).", "Together these used 7.9 vCPU-minutes."]}}